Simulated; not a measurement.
{"material": "amorphous La₀.₉Ga₀.₁O₁.₅ on GaN", "family": "amorphous insulators on GaN and silicon carbide", "design": {"channel": "GaN", "host": "La", "guest": "Ga", "share": 0.1, "nitrogen": 0}, "what": "one periodic stack of amorphous La₀.₉Ga₀.₁O₁.₅ and GaN(0001), with two interfaces", "formula": "Ga124La36H18N120O69", "method": "Quenched from the melt with the learned potential PET-MAD, and partly relaxed in r²SCAN with the channel's inner planes held. The barriers use this stack's line-up, HSE06 edges for the channel, and dielectric-dependent PBE0 edges for the vibrating glass. The channel is two mirrored halves, whose backs are capped with hydrogen and face each other across a gap.", "check_against_measurements": {"summary": "Barriers for holes were compared with 18 photoemission values from three groups, mostly of simple oxides on GaN. A change of insulator within one group's values was 0.63 eV off, against 1.03 eV for predicting no change, but among the metal oxides alone it was hardly better than predicting no change. Barriers for electrons failed the same check (1.6 eV off, no better than no change), and oxynitrides, the interface's own dipole and the other properties are unchecked.", "properties": {"barrier for holes": {"bar": "missed, with an error in a change of 0.63 eV, where 0.5 was allowed and predicting no change gives 1.03", "least_change_taken_as_resolved": "0.65 eV"}}, "failed": {"barrier for electrons": "an error in a change of 1.63 eV, against a bar of 0.50 and 1.60 for predicting no change"}}, "known_limit": "Against 12 measured cases on GaN and SiC, ten of this method's conduction edges were within about 0.8 eV, as often high as low. MgO's was about 3 eV too low, and that of an oxide of Al and Ti 1.5 eV too high. So a change in the barrier for electrons between insulators was no better than predicting none.", "caveats": ["By our own rule, a cell is partly crystallised if its cations' strongest Bragg peak is over half a perfect crystal's. Glassy ones have 0.15 to 0.4 of it, and some lie between.", "The hybrid's gaps of these glasses can miss those of real films by about 2 eV either way. Silica's is 9.9 eV against a measured 8.9 (Afanas'ev and Stesmans, 2000), and MgO's barriers on GaN are 2.3 eV for holes and 0.1 for electrons, against a measured 1.2 and 2.8 (Supardan and colleagues, 2019)."], "against_photoemission": "This very pair wasn't compared. In the check's La₂O₃ on GaN, the barrier for holes is 0.97 eV below one group's measured value. This design may miss by another amount.", "quench_ps": 13.8, "partly_crystallised": false, "strongest_bragg_peak_of_the_cations": 0.274, "barriers_ev": {"electrons": 1.798, "holes": 0.257}, "r2scan_gap_at_one_k_point_ev": 1.837, "largest_force_left_ev_angstrom": 0.155, "structure_from_learned_potential": {"lattice_angstrom": [[9.567, 5.524, 0.0], [-9.567, 5.524, 0.0], [0.0, 0.0, 47.643]], "sites_fractional": [["Ga", 0.0039, 0.5037, 0.5791], ["Ga", 0.172, 0.8377, 0.5895], ["Ga", 0.0026, 0.0151, 0.5885], ["Ga", 0.1737, 0.3362, 0.5877], ["Ga", 0.338, 0.6681, 0.5883], ["Ga", 0.3359, 0.1665, 0.593], ["Ga", 0.5016, 0.5003, 0.5898], ["Ga", 0.6717, 0.8292, 0.5911], ["Ga", 0.5027, 0.9989, 0.5897], ["Ga", 0.6708, 0.3342, 0.5901], ["Ga", 0.8317, 0.6637, 0.5892], ["Ga", 0.8322, 0.1672, 0.5799], ["N", 0.1714, 0.6705, 0.5746], ["N", 0.3377, 0.0025, 0.5761], ["N", 0.1739, 0.171, 0.5752], ["N", 0.3374, 0.5026, 0.5746], ["N", 0.5064, 0.8335, 0.5761], ["N", 0.5034, 0.3335, 0.5771], ["N", 0.6677, 0.6643, 0.5754], ["N", 0.8316, 0.0003, 0.5744], ["N", 0.6661, 0.1679, 0.5746], ["N", 0.8348, 0.4995, 0.5743], ["N", 0.0005, 0.8393, 0.5775], ["N", 0.0026, 0.3339, 0.5747], ["Ga", 0.1706, 0.6706, 0.533], ["Ga", 0.3342, 0.0015, 0.5351], ["Ga", 0.1688, 0.1667, 0.5345], ["Ga", 0.3351, 0.501, 0.5341], ["Ga", 0.5018, 0.8339, 0.535], ["Ga", 0.4992, 0.3329, 0.5356], ["Ga", 0.666, 0.666, 0.5347], ["Ga", 0.8326, 0.9968, 0.5332], ["Ga", 0.6636, 0.1666, 0.5333], ["Ga", 0.8303, 0.4998, 0.5331], ["Ga", 0.0001, 0.834, 0.5353], ["Ga", 0.0021, 0.333, 0.532], ["N", 0.0, 0.5, 0.521], ["N", 0.1667, 0.8333, 0.521], ["N", 0.0, 0.0, 0.521], ["N", 0.1667, 0.3333, 0.521], ["N", 0.3333, 0.6667, 0.521], ["N", 0.3333, 0.1667, 0.521], ["N", 0.5, 0.5, 0.521], ["N", 0.6667, 0.8333, 0.521], ["N", 0.5, 0.0, 0.521], ["N", 0.6667, 0.3333, 0.521], ["N", 0.8333, 0.6667, 0.521], ["N", 0.8333, 0.1667, 0.521], ["Ga", 0.0, 0.5, 0.4799], ["Ga", 0.1667, 0.8333, 0.4799], ["Ga", 0.0, 0.0, 0.4799], ["Ga", 0.1667, 0.3333, 0.4799], ["Ga", 0.3333, 0.6667, 0.4799], ["Ga", 0.3333, 0.1667, 0.4799], ["Ga", 0.5, 0.5, 0.4799], ["Ga", 0.6667, 0.8333, 0.4799], ["Ga", 0.5, 0.0, 0.4799], ["Ga", 0.6667, 0.3333, 0.4799], ["Ga", 0.8333, 0.6667, 0.4799], ["Ga", 0.8333, 0.1667, 0.4799], ["N", 0.1667, 0.6667, 0.4664], ["N", 0.3333, 1.0, 0.4664], ["N", 0.1667, 0.1667, 0.4664], ["N", 0.3333, 0.5, 0.4664], ["N", 0.5, 0.8333, 0.4664], ["N", 0.5, 0.3333, 0.4664], ["N", 0.6667, 0.6667, 0.4664], ["N", 0.8333, 1.0, 0.4664], ["N", 0.6667, 0.1667, 0.4664], ["N", 0.8333, 0.5, 0.4664], ["N", 0.0, 0.8333, 0.4664], ["N", 1.0, 0.3333, 0.4664], ["Ga", 0.1667, 0.6667, 0.4254], ["Ga", 0.3333, 1.0, 0.4254], ["Ga", 0.1667, 0.1667, 0.4254], ["Ga", 0.3333, 0.5, 0.4254], ["Ga", 0.5, 0.8333, 0.4254], ["Ga", 0.5, 0.3333, 0.4254], ["Ga", 0.6667, 0.6667, 0.4254], ["Ga", 0.8333, 1.0, 0.4254], ["Ga", 0.6667, 0.1667, 0.4254], ["Ga", 0.8333, 0.5, 0.4254], ["Ga", 0.0, 0.8333, 0.4254], ["Ga", 1.0, 0.3333, 0.4254], ["N", 0.0, 0.5, 0.4119], ["N", 0.1667, 0.8333, 0.4119], ["N", 0.0, 0.0, 0.4119], ["N", 0.1667, 0.3333, 0.4119], ["N", 0.3333, 0.6667, 0.4119], ["N", 0.3333, 0.1667, 0.4119], ["N", 0.5, 0.5, 0.4119], ["N", 0.6667, 0.8333, 0.4119], ["N", 0.5, 0.0, 0.4119], ["N", 0.6667, 0.3333, 0.4119], ["N", 0.8333, 0.6667, 0.4119], ["N", 0.8333, 0.1667, 0.4119], ["Ga", 0.0, 0.5, 0.3709], ["Ga", 0.1667, 0.8333, 0.3709], ["Ga", 0.0, 0.0, 0.3709], ["Ga", 0.1667, 0.3333, 0.3709], ["Ga", 0.3333, 0.6667, 0.3709], ["Ga", 0.3333, 0.1667, 0.3709], ["Ga", 0.5, 0.5, 0.3709], ["Ga", 0.6667, 0.8333, 0.3709], ["Ga", 0.5, 0.0, 0.3709], ["Ga", 0.6667, 0.3333, 0.3709], ["Ga", 0.8333, 0.6667, 0.3709], ["Ga", 0.8333, 0.1667, 0.3709], ["N", 0.1667, 0.6667, 0.3574], ["N", 0.3333, 1.0, 0.3574], ["N", 0.1667, 0.1667, 0.3574], ["N", 0.3333, 0.5, 0.3574], ["N", 0.5, 0.8333, 0.3574], ["N", 0.5, 0.3333, 0.3574], ["N", 0.6667, 0.6667, 0.3574], ["N", 0.8333, 1.0, 0.3574], ["N", 0.6667, 0.1667, 0.3574], ["N", 0.8333, 0.5, 0.3574], ["N", 0.0, 0.8333, 0.3574], ["N", 1.0, 0.3333, 0.3574], ["H", 0.3333, 1.0, 0.336], ["H", 0.1667, 0.1667, 0.336], ["H", 0.3333, 0.5, 0.336], ["H", 0.5, 0.8333, 0.336], ["H", 0.6667, 0.6667, 0.336], ["H", 0.6667, 0.1667, 0.336], ["H", 0.8333, 0.5, 0.336], ["H", 0.0, 0.8333, 0.336], ["H", 1.0, 0.3333, 0.336], ["Ga", 0.997, 0.4989, 0.998], ["Ga", 0.1738, 0.8279, 0.9989], ["Ga", 0.0098, 0.0026, 0.0001], ["Ga", 0.1702, 0.3354, 0.997], ["Ga", 0.3422, 0.6675, 0.9984], ["Ga", 0.3351, 0.1638, 0.998], ["Ga", 0.5044, 0.5025, 0.0009], ["Ga", 0.6753, 0.8441, 0.9982], ["Ga", 0.5008, 0.9964, 0.0091], ["Ga", 0.6606, 0.3219, 0.9985], ["Ga", 0.8362, 0.6712, 0.9994], ["Ga", 0.8381, 0.1662, 0.0085], ["N", 0.1694, 0.6602, 0.0125], ["N", 0.3348, 0.9988, 0.0139], ["N", 0.1733, 0.1715, 0.0127], ["N", 0.3342, 0.4992, 0.0131], ["N", 0.5048, 0.832, 0.0142], ["N", 0.5005, 0.33, 0.0129], ["N", 0.6717, 0.675, 0.013], ["N", 0.842, 0.0016, 0.0145], ["N", 0.6693, 0.1637, 0.0151], ["N", 0.8285, 0.4959, 0.0119], ["N", 0.008, 0.8337, 0.0129], ["N", 0.0033, 0.3357, 0.0129], ["Ga", 0.1673, 0.6659, 0.0537], ["Ga", 0.3305, 0.0001, 0.0554], ["Ga", 0.168, 0.1683, 0.0538], ["Ga", 0.3331, 0.4996, 0.0539], ["Ga", 0.5002, 0.8299, 0.0555], ["Ga", 0.4996, 0.3327, 0.054], ["Ga", 0.6676, 0.6676, 0.0541], ["Ga", 0.8342, 0.9975, 0.0556], ["Ga", 0.6672, 0.1687, 0.0568], ["Ga", 0.8328, 0.4998, 0.0536], ["Ga", 0.0009, 0.833, 0.0541], ["Ga", 0.004, 0.3369, 0.0549], ["N", 0.0, 0.5, 0.0679], ["N", 0.1667, 0.8333, 0.0679], ["N", 0.0, 0.0, 0.0679], ["N", 0.1667, 0.3333, 0.0679], ["N", 0.3333, 0.6667, 0.0679], ["N", 0.3333, 0.1667, 0.0679], ["N", 0.5, 0.5, 0.0679], ["N", 0.6667, 0.8333, 0.0679], ["N", 0.5, 0.0, 0.0679], ["N", 0.6667, 0.3333, 0.0679], ["N", 0.8333, 0.6667, 0.0679], ["N", 0.8333, 0.1667, 0.0679], ["Ga", 0.0, 0.5, 0.109], ["Ga", 0.1667, 0.8333, 0.109], ["Ga", 0.0, 0.0, 0.109], ["Ga", 0.1667, 0.3333, 0.109], ["Ga", 0.3333, 0.6667, 0.109], ["Ga", 0.3333, 0.1667, 0.109], ["Ga", 0.5, 0.5, 0.109], ["Ga", 0.6667, 0.8333, 0.109], ["Ga", 0.5, 0.0, 0.109], ["Ga", 0.6667, 0.3333, 0.109], ["Ga", 0.8333, 0.6667, 0.109], ["Ga", 0.8333, 0.1667, 0.109], ["N", 0.1667, 0.6667, 0.1225], ["N", 0.3333, 1.0, 0.1225], ["N", 0.1667, 0.1667, 0.1225], ["N", 0.3333, 0.5, 0.1225], ["N", 0.5, 0.8333, 0.1225], ["N", 0.5, 0.3333, 0.1225], ["N", 0.6667, 0.6667, 0.1225], ["N", 0.8333, 1.0, 0.1225], ["N", 0.6667, 0.1667, 0.1225], ["N", 0.8333, 0.5, 0.1225], ["N", 0.0, 0.8333, 0.1225], ["N", 1.0, 0.3333, 0.1225], ["Ga", 0.1667, 0.6667, 0.1635], ["Ga", 0.3333, 1.0, 0.1635], ["Ga", 0.1667, 0.1667, 0.1635], ["Ga", 0.3333, 0.5, 0.1635], ["Ga", 0.5, 0.8333, 0.1635], ["Ga", 0.5, 0.3333, 0.1635], ["Ga", 0.6667, 0.6667, 0.1635], ["Ga", 0.8333, 1.0, 0.1635], ["Ga", 0.6667, 0.1667, 0.1635], ["Ga", 0.8333, 0.5, 0.1635], ["Ga", 0.0, 0.8333, 0.1635], ["Ga", 1.0, 0.3333, 0.1635], ["N", 0.0, 0.5, 0.177], ["N", 0.1667, 0.8333, 0.177], ["N", 0.0, 0.0, 0.177], ["N", 0.1667, 0.3333, 0.177], ["N", 0.3333, 0.6667, 0.177], ["N", 0.3333, 0.1667, 0.177], ["N", 0.5, 0.5, 0.177], ["N", 0.6667, 0.8333, 0.177], ["N", 0.5, 0.0, 0.177], ["N", 0.6667, 0.3333, 0.177], ["N", 0.8333, 0.6667, 0.177], ["N", 0.8333, 0.1667, 0.177], ["Ga", 0.0, 0.5, 0.2181], ["Ga", 0.1667, 0.8333, 0.2181], ["Ga", 0.0, 0.0, 0.2181], ["Ga", 0.1667, 0.3333, 0.2181], ["Ga", 0.3333, 0.6667, 0.2181], ["Ga", 0.3333, 0.1667, 0.2181], ["Ga", 0.5, 0.5, 0.2181], ["Ga", 0.6667, 0.8333, 0.2181], ["Ga", 0.5, 0.0, 0.2181], ["Ga", 0.6667, 0.3333, 0.2181], ["Ga", 0.8333, 0.6667, 0.2181], ["Ga", 0.8333, 0.1667, 0.2181], ["N", 0.1667, 0.6667, 0.2315], ["N", 0.3333, 1.0, 0.2315], ["N", 0.1667, 0.1667, 0.2315], ["N", 0.3333, 0.5, 0.2315], ["N", 0.5, 0.8333, 0.2315], ["N", 0.5, 0.3333, 0.2315], ["N", 0.6667, 0.6667, 0.2315], ["N", 0.8333, 1.0, 0.2315], ["N", 0.6667, 0.1667, 0.2315], ["N", 0.8333, 0.5, 0.2315], ["N", 0.0, 0.8333, 0.2315], ["N", 1.0, 0.3333, 0.2315], ["H", 0.3333, 1.0, 0.2529], ["H", 0.1667, 0.1667, 0.2529], ["H", 0.3333, 0.5, 0.2529], ["H", 0.5, 0.8333, 0.2529], ["H", 0.6667, 0.6667, 0.2529], ["H", 0.6667, 0.1667, 0.2529], ["H", 0.8333, 0.5, 0.2529], ["H", 0.0, 0.8333, 0.2529], ["H", 1.0, 0.3333, 0.2529], ["O", 0.3578, 0.6257, 0.735], ["O", 0.5107, 0.0087, 0.8355], ["La", 0.6437, 0.6501, 0.6655], ["O", 0.9232, 0.0629, 0.7777], ["La", 0.9956, 0.8614, 0.6444], ["O", 0.2226, 0.0538, 0.8188], ["O", 0.6437, 0.266, 0.9613], ["O", 0.3369, 0.8906, 0.7804], ["O", 0.6152, 0.4552, 0.7592], ["O", 0.6929, 0.9003, 0.9614], ["O", 0.8782, 0.6344, 0.8033], ["La", 0.7373, 0.714, 0.7742], ["O", 0.6177, 0.0524, 0.7452], ["O", 0.2028, 0.8236, 0.9611], ["La", 0.7703, 0.5379, 0.7206], ["La", 0.7186, 0.1593, 0.8684], ["O", 0.9285, 0.2655, 0.6652], ["La", 0.9704, 0.0184, 0.8252], ["O", 0.5275, 0.0033, 0.6274], ["La", 0.1622, 0.3614, 0.8728], ["O", 0.3276, 0.6602, 0.6269], ["O", 0.5947, 0.0899, 0.6828], ["La", 0.4232, 0.0783, 0.7468], ["O", 0.578, 0.5151, 0.819], ["O", 0.4792, 0.1943, 0.8971], ["O", 0.7193, 0.8332, 0.6281], ["La", 0.7278, 0.0285, 0.6544], ["O", 0.1176, 0.5562, 0.796], ["O", 0.8101, 0.2804, 0.7756], ["La", 0.1852, 0.5644, 0.9346], ["O", 0.4842, 0.1784, 0.7943], ["Ga", 0.357, 0.9922, 0.8144], ["La", 0.3494, 0.3019, 0.8079], ["La", 0.6762, 0.0255, 0.7934], ["O", 0.6637, 0.6802, 0.8715], ["O", 0.4415, 0.682, 0.8343], ["La", 0.0226, 0.0611, 0.7341], ["La", 0.4156, 0.4346, 0.7301], ["O", 0.2226, 0.8181, 0.8364], ["La", 0.3801, 0.8026, 0.8682], ["O", 0.1512, 0.5804, 0.8775], ["La", 0.2473, 0.0631, 0.8727], ["O", 0.2784, 0.1769, 0.737], ["O", 0.02, 0.0141, 0.9619], ["La", 0.3582, 0.6572, 0.7877], ["O", 0.3798, 0.6862, 0.9602], ["O", 0.5954, 0.4899, 0.9149], ["O", 0.0841, 0.9997, 0.6855], ["Ga", 0.8448, 0.7771, 0.8844], ["O", 0.3358, 0.1639, 0.6311], ["O", 0.9801, 0.4877, 0.9594], ["O", 0.9644, 0.8249, 0.7492], ["La", 0.0046, 0.637, 0.8553], ["La", 0.0334, 0.3225, 0.785], ["La", 0.0536, 0.8595, 0.9354], ["O", 0.6423, 0.6684, 0.7208], ["O", 0.7062, 0.3309, 0.6275], ["La", 0.3513, 0.3256, 0.9336], ["O", 0.5379, 0.7916, 0.6729], ["O", 0.5668, 0.9635, 0.8985], ["O", 0.5129, 0.5097, 0.9631], ["La", 0.4544, 0.0388, 0.9329], ["O", 0.1705, 0.8252, 0.6276], ["O", 0.7653, 0.3889, 0.8501], ["La", 0.357, 0.8393, 0.6591], ["O", 0.9316, 0.2472, 0.8941], ["La", 0.0983, 0.8126, 0.7082], ["O", 0.8345, 0.6368, 0.6269], ["La", 0.1551, 0.5234, 0.7127], ["O", 0.589, 0.8042, 0.7706], ["O", 0.3306, 0.8914, 0.7118], ["O", 0.7459, 0.8306, 0.8161], ["La", 0.9224, 0.1022, 0.9315], ["Ga", 0.3287, 0.5088, 0.6423], ["La", 0.1058, 0.2142, 0.6641], ["O", 0.878, 0.6859, 0.6813], ["O", 0.8481, 0.6837, 0.9607], ["La", 0.5302, 0.239, 0.6608], ["O", 0.9965, 0.0573, 0.6261], ["La", 0.5861, 0.7011, 0.9328], ["O", 0.0437, 0.2907, 0.7305], ["La", 0.7122, 0.3899, 0.8004], ["O", 0.9929, 0.8709, 0.8603], ["O", 0.1608, 0.3434, 0.9582], ["La", 0.0818, 0.732, 0.7811], ["La", 0.9168, 0.4894, 0.653], ["O", 0.2611, 0.9022, 0.9024], ["O", 0.3522, 0.3063, 0.8576], ["O", 0.1256, 0.2663, 0.8249], ["La", 0.5618, 0.839, 0.7214], ["O", 0.8412, 0.8817, 0.9132], ["O", 0.8258, 0.1215, 0.8314], ["La", 0.8012, 0.2113, 0.7164], ["O", 0.3357, 0.1386, 0.9597], ["O", 0.297, 0.4276, 0.776], ["Ga", 0.6071, 0.6823, 0.8355], ["O", 0.2885, 0.4527, 0.6793], ["O", 0.5517, 0.4197, 0.691], ["La", 0.5815, 0.4206, 0.8711], ["O", 0.4875, 0.5084, 0.6288], ["O", 0.3303, 0.5069, 0.9081], ["O", 0.9028, 0.6526, 0.8987], ["O", 0.1274, 0.6505, 0.6769], ["O", 0.7899, 0.389, 0.6909], ["O", 0.1751, 0.3619, 0.6252], ["La", 0.7732, 0.4772, 0.938], ["O", 0.1444, 0.1593, 0.9022], ["O", 0.0196, 0.605, 0.7366], ["O", 0.8138, 0.0151, 0.7028]]}, "structure_after_r2scan": {"lattice_angstrom": [[9.567, 5.524, 0.0], [-9.567, 5.524, 0.0], [0.0, 0.0, 47.643]], "sites_fractional": [["Ga", 0.001, 0.5048, 0.5797], ["Ga", 0.1665, 0.8416, 0.591], ["Ga", 0.0025, 0.0137, 0.5881], ["Ga", 0.1688, 0.338, 0.5876], ["Ga", 0.3341, 0.6712, 0.5886], ["Ga", 0.3331, 0.1697, 0.5938], ["Ga", 0.4968, 0.5021, 0.591], ["Ga", 0.6705, 0.8292, 0.593], ["Ga", 0.5005, 0.999, 0.5909], ["Ga", 0.6685, 0.332, 0.5899], ["Ga", 0.832, 0.6579, 0.5885], ["Ga", 0.8292, 0.1656, 0.581], ["N", 0.1673, 0.6739, 0.575], ["N", 0.3357, 0.0048, 0.5768], ["N", 0.1724, 0.1738, 0.5752], ["N", 0.3339, 0.5048, 0.5747], ["N", 0.5056, 0.8339, 0.5766], ["N", 0.5017, 0.336, 0.5777], ["N", 0.6669, 0.6642, 0.5765], ["N", 0.8292, 0.9989, 0.5748], ["N", 0.6629, 0.1652, 0.5745], ["N", 0.8302, 0.4943, 0.5729], ["N", 0.997, 0.8383, 0.5766], ["N", 0.9982, 0.3338, 0.5741], ["Ga", 0.1701, 0.6711, 0.5337], ["Ga", 0.334, 0.0018, 0.5359], ["Ga", 0.169, 0.1673, 0.5347], ["Ga", 0.3349, 0.5013, 0.5345], ["Ga", 0.5023, 0.8343, 0.5356], ["Ga", 0.4989, 0.3335, 0.5361], ["Ga", 0.6658, 0.6662, 0.5355], ["Ga", 0.8321, 0.9967, 0.5338], ["Ga", 0.6634, 0.1662, 0.5337], ["Ga", 0.8301, 0.4992, 0.5327], ["Ga", 1.0, 0.8339, 0.5354], ["Ga", 0.0013, 0.3328, 0.5324], ["N", 0.0, 0.5, 0.521], ["N", 0.1667, 0.8333, 0.521], ["N", 0.0, 0.0, 0.521], ["N", 0.1667, 0.3333, 0.521], ["N", 0.3333, 0.6667, 0.521], ["N", 0.3333, 0.1667, 0.521], ["N", 0.5, 0.5, 0.521], ["N", 0.6667, 0.8333, 0.521], ["N", 0.5, 0.0, 0.521], ["N", 0.6667, 0.3333, 0.521], ["N", 0.8333, 0.6667, 0.521], ["N", 0.8333, 0.1667, 0.521], ["Ga", 0.0, 0.5, 0.4799], ["Ga", 0.1667, 0.8333, 0.4799], ["Ga", 0.0, 0.0, 0.4799], ["Ga", 0.1667, 0.3333, 0.4799], ["Ga", 0.3333, 0.6667, 0.4799], ["Ga", 0.3333, 0.1667, 0.4799], ["Ga", 0.5, 0.5, 0.4799], ["Ga", 0.6667, 0.8333, 0.4799], ["Ga", 0.5, 0.0, 0.4799], ["Ga", 0.6667, 0.3333, 0.4799], ["Ga", 0.8333, 0.6667, 0.4799], ["Ga", 0.8333, 0.1667, 0.4799], ["N", 0.1667, 0.6667, 0.4664], ["N", 0.3333, 1.0, 0.4664], ["N", 0.1667, 0.1667, 0.4664], ["N", 0.3333, 0.5, 0.4664], ["N", 0.5, 0.8333, 0.4664], ["N", 0.5, 0.3333, 0.4664], ["N", 0.6667, 0.6667, 0.4664], ["N", 0.8333, 1.0, 0.4664], ["N", 0.6667, 0.1667, 0.4664], ["N", 0.8333, 0.5, 0.4664], ["N", 0.0, 0.8333, 0.4664], ["N", 1.0, 0.3333, 0.4664], ["Ga", 0.1667, 0.6667, 0.4254], ["Ga", 0.3333, 1.0, 0.4254], ["Ga", 0.1667, 0.1667, 0.4254], ["Ga", 0.3333, 0.5, 0.4254], ["Ga", 0.5, 0.8333, 0.4254], ["Ga", 0.5, 0.3333, 0.4254], ["Ga", 0.6667, 0.6667, 0.4254], ["Ga", 0.8333, 1.0, 0.4254], ["Ga", 0.6667, 0.1667, 0.4254], ["Ga", 0.8333, 0.5, 0.4254], ["Ga", 0.0, 0.8333, 0.4254], ["Ga", 1.0, 0.3333, 0.4254], ["N", 0.0, 0.5, 0.4119], ["N", 0.1667, 0.8333, 0.4119], ["N", 0.0, 0.0, 0.4119], ["N", 0.1667, 0.3333, 0.4119], ["N", 0.3333, 0.6667, 0.4119], ["N", 0.3333, 0.1667, 0.4119], ["N", 0.5, 0.5, 0.4119], ["N", 0.6667, 0.8333, 0.4119], ["N", 0.5, 0.0, 0.4119], ["N", 0.6667, 0.3333, 0.4119], ["N", 0.8333, 0.6667, 0.4119], ["N", 0.8333, 0.1667, 0.4119], ["Ga", 0.0, 0.5, 0.3709], ["Ga", 0.1667, 0.8333, 0.3709], ["Ga", 0.0, 0.0, 0.3709], ["Ga", 0.1667, 0.3333, 0.3709], ["Ga", 0.3333, 0.6667, 0.3709], ["Ga", 0.3333, 0.1667, 0.3709], ["Ga", 0.5, 0.5, 0.3709], ["Ga", 0.6667, 0.8333, 0.3709], ["Ga", 0.5, 0.0, 0.3709], ["Ga", 0.6667, 0.3333, 0.3709], ["Ga", 0.8333, 0.6667, 0.3709], ["Ga", 0.8333, 0.1667, 0.3709], ["N", 0.1667, 0.6667, 0.3574], ["N", 0.3333, 1.0, 0.3574], ["N", 0.1667, 0.1667, 0.3574], ["N", 0.3333, 0.5, 0.3574], ["N", 0.5, 0.8333, 0.3574], ["N", 0.5, 0.3333, 0.3574], ["N", 0.6667, 0.6667, 0.3574], ["N", 0.8333, 1.0, 0.3574], ["N", 0.6667, 0.1667, 0.3574], ["N", 0.8333, 0.5, 0.3574], ["N", 0.0, 0.8333, 0.3574], ["N", 1.0, 0.3333, 0.3574], ["H", 0.3333, 1.0, 0.336], ["H", 0.1667, 0.1667, 0.336], ["H", 0.3333, 0.5, 0.336], ["H", 0.5, 0.8333, 0.336], ["H", 0.6667, 0.6667, 0.336], ["H", 0.6667, 0.1667, 0.336], ["H", 0.8333, 0.5, 0.336], ["H", 0.0, 0.8333, 0.336], ["H", 1.0, 0.3333, 0.336], ["Ga", 0.9926, 0.4971, 0.9983], ["Ga", 0.1691, 0.8266, 0.9988], ["Ga", 0.0063, 0.0011, 0.9998], ["Ga", 0.1667, 0.3357, 0.9977], ["Ga", 0.3384, 0.6668, 0.9984], ["Ga", 0.3335, 0.1641, 0.9979], ["Ga", 0.4994, 0.5016, 0.0008], ["Ga", 0.6715, 0.8416, 0.9978], ["Ga", 0.4998, 0.9961, 0.0081], ["Ga", 0.6593, 0.3221, 0.9989], ["Ga", 0.8315, 0.6662, 0.999], ["Ga", 0.8348, 0.1649, 0.0079], ["N", 0.1659, 0.6596, 0.0127], ["N", 0.333, 0.9978, 0.0137], ["N", 0.1704, 0.1702, 0.0128], ["N", 0.3306, 0.4995, 0.0138], ["N", 0.5022, 0.8313, 0.0144], ["N", 0.4988, 0.3306, 0.0131], ["N", 0.6686, 0.673, 0.0129], ["N", 0.8387, 0.0003, 0.0144], ["N", 0.6672, 0.1631, 0.0155], ["N", 0.8257, 0.4944, 0.0127], ["N", 0.0032, 0.8314, 0.0129], ["N", 0.9995, 0.3343, 0.0134], ["Ga", 0.1668, 0.6656, 0.0535], ["Ga", 0.3305, 0.9999, 0.0549], ["Ga", 0.1676, 0.1681, 0.0535], ["Ga", 0.3326, 0.4998, 0.054], ["Ga", 0.5, 0.8302, 0.0552], ["Ga", 0.4994, 0.333, 0.0538], ["Ga", 0.6673, 0.6675, 0.0537], ["Ga", 0.834, 0.9976, 0.0552], ["Ga", 0.6669, 0.1683, 0.0565], ["Ga", 0.8324, 0.4998, 0.0536], ["Ga", 0.0002, 0.8325, 0.0537], ["Ga", 0.0032, 0.3365, 0.0547], ["N", 0.0, 0.5, 0.0679], ["N", 0.1667, 0.8333, 0.0679], ["N", 0.0, 0.0, 0.0679], ["N", 0.1667, 0.3333, 0.0679], ["N", 0.3333, 0.6667, 0.0679], ["N", 0.3333, 0.1667, 0.0679], ["N", 0.5, 0.5, 0.0679], ["N", 0.6667, 0.8333, 0.0679], ["N", 0.5, 0.0, 0.0679], ["N", 0.6667, 0.3333, 0.0679], ["N", 0.8333, 0.6667, 0.0679], ["N", 0.8333, 0.1667, 0.0679], ["Ga", 0.0, 0.5, 0.109], ["Ga", 0.1667, 0.8333, 0.109], ["Ga", 0.0, 0.0, 0.109], ["Ga", 0.1667, 0.3333, 0.109], ["Ga", 0.3333, 0.6667, 0.109], ["Ga", 0.3333, 0.1667, 0.109], ["Ga", 0.5, 0.5, 0.109], ["Ga", 0.6667, 0.8333, 0.109], ["Ga", 0.5, 0.0, 0.109], ["Ga", 0.6667, 0.3333, 0.109], ["Ga", 0.8333, 0.6667, 0.109], ["Ga", 0.8333, 0.1667, 0.109], ["N", 0.1667, 0.6667, 0.1225], ["N", 0.3333, 1.0, 0.1225], ["N", 0.1667, 0.1667, 0.1225], ["N", 0.3333, 0.5, 0.1225], ["N", 0.5, 0.8333, 0.1225], ["N", 0.5, 0.3333, 0.1225], ["N", 0.6667, 0.6667, 0.1225], ["N", 0.8333, 1.0, 0.1225], ["N", 0.6667, 0.1667, 0.1225], ["N", 0.8333, 0.5, 0.1225], ["N", 0.0, 0.8333, 0.1225], ["N", 1.0, 0.3333, 0.1225], ["Ga", 0.1667, 0.6667, 0.1635], ["Ga", 0.3333, 1.0, 0.1635], ["Ga", 0.1667, 0.1667, 0.1635], ["Ga", 0.3333, 0.5, 0.1635], ["Ga", 0.5, 0.8333, 0.1635], ["Ga", 0.5, 0.3333, 0.1635], ["Ga", 0.6667, 0.6667, 0.1635], ["Ga", 0.8333, 1.0, 0.1635], ["Ga", 0.6667, 0.1667, 0.1635], ["Ga", 0.8333, 0.5, 0.1635], ["Ga", 0.0, 0.8333, 0.1635], ["Ga", 1.0, 0.3333, 0.1635], ["N", 0.0, 0.5, 0.177], ["N", 0.1667, 0.8333, 0.177], ["N", 0.0, 0.0, 0.177], ["N", 0.1667, 0.3333, 0.177], ["N", 0.3333, 0.6667, 0.177], ["N", 0.3333, 0.1667, 0.177], ["N", 0.5, 0.5, 0.177], ["N", 0.6667, 0.8333, 0.177], ["N", 0.5, 0.0, 0.177], ["N", 0.6667, 0.3333, 0.177], ["N", 0.8333, 0.6667, 0.177], ["N", 0.8333, 0.1667, 0.177], ["Ga", 0.0, 0.5, 0.2181], ["Ga", 0.1667, 0.8333, 0.2181], ["Ga", 0.0, 0.0, 0.2181], ["Ga", 0.1667, 0.3333, 0.2181], ["Ga", 0.3333, 0.6667, 0.2181], ["Ga", 0.3333, 0.1667, 0.2181], ["Ga", 0.5, 0.5, 0.2181], ["Ga", 0.6667, 0.8333, 0.2181], ["Ga", 0.5, 0.0, 0.2181], ["Ga", 0.6667, 0.3333, 0.2181], ["Ga", 0.8333, 0.6667, 0.2181], ["Ga", 0.8333, 0.1667, 0.2181], ["N", 0.1667, 0.6667, 0.2315], ["N", 0.3333, 1.0, 0.2315], ["N", 0.1667, 0.1667, 0.2315], ["N", 0.3333, 0.5, 0.2315], ["N", 0.5, 0.8333, 0.2315], ["N", 0.5, 0.3333, 0.2315], ["N", 0.6667, 0.6667, 0.2315], ["N", 0.8333, 1.0, 0.2315], ["N", 0.6667, 0.1667, 0.2315], ["N", 0.8333, 0.5, 0.2315], ["N", 0.0, 0.8333, 0.2315], ["N", 1.0, 0.3333, 0.2315], ["H", 0.3333, 1.0, 0.2529], ["H", 0.1667, 0.1667, 0.2529], ["H", 0.3333, 0.5, 0.2529], ["H", 0.5, 0.8333, 0.2529], ["H", 0.6667, 0.6667, 0.2529], ["H", 0.6667, 0.1667, 0.2529], ["H", 0.8333, 0.5, 0.2529], ["H", 0.0, 0.8333, 0.2529], ["H", 1.0, 0.3333, 0.2529], ["O", 0.3014, 0.6155, 0.7384], ["O", 0.4769, 0.9886, 0.8369], ["La", 0.5916, 0.6422, 0.6723], ["O", 0.8746, 0.0217, 0.7778], ["La", 0.9466, 0.8373, 0.6449], ["O", 0.1883, 0.0422, 0.821], ["O", 0.6392, 0.2598, 0.9625], ["O", 0.2923, 0.8803, 0.782], ["O", 0.556, 0.3992, 0.7561], ["O", 0.6827, 0.898, 0.9616], ["O", 0.8266, 0.6358, 0.7949], ["La", 0.7273, 0.762, 0.7716], ["O", 0.5642, 0.053, 0.747], ["O", 0.1877, 0.8189, 0.9611], ["La", 0.7333, 0.5273, 0.7216], ["La", 0.6866, 0.1509, 0.8692], ["O", 0.9328, 0.2522, 0.6688], ["La", 0.9279, 0.0053, 0.8263], ["O", 0.5203, 0.0034, 0.6285], ["La", 0.1343, 0.3483, 0.875], ["O", 0.3112, 0.6707, 0.6267], ["O", 0.5716, 0.0925, 0.6839], ["La", 0.3776, 0.0859, 0.7497], ["O", 0.5421, 0.4898, 0.8229], ["O", 0.5081, 0.1909, 0.8963], ["O", 0.7152, 0.831, 0.6304], ["La", 0.7145, 0.026, 0.6604], ["O", 0.0594, 0.5413, 0.8033], ["O", 0.7741, 0.2724, 0.7752], ["La", 0.1734, 0.5677, 0.9352], ["O", 0.4528, 0.1637, 0.7981], ["Ga", 0.3198, 0.9771, 0.8163], ["La", 0.3134, 0.2916, 0.8118], ["La", 0.6247, 0.0251, 0.7952], ["O", 0.6323, 0.6676, 0.8729], ["O", 0.3978, 0.649, 0.8366], ["La", 0.9865, 0.0634, 0.7322], ["La", 0.3797, 0.4303, 0.7345], ["O", 0.1967, 0.8111, 0.8399], ["La", 0.3564, 0.7876, 0.8699], ["O", 0.1249, 0.5688, 0.8807], ["La", 0.208, 0.0417, 0.8725], ["O", 0.237, 0.1815, 0.7359], ["O", 0.007, 0.0042, 0.9619], ["La", 0.3133, 0.6482, 0.791], ["O", 0.3694, 0.6934, 0.9605], ["O", 0.5765, 0.4776, 0.9169], ["O", 0.0451, 0.996, 0.6844], ["Ga", 0.8166, 0.7579, 0.8836], ["O", 0.3318, 0.1895, 0.6318], ["O", 0.9686, 0.4827, 0.9602], ["O", 0.9531, 0.8355, 0.7468], ["La", 0.9829, 0.6126, 0.8539], ["La", 0.9906, 0.3119, 0.7897], ["La", 0.0306, 0.8435, 0.9351], ["O", 0.5972, 0.6579, 0.7252], ["O", 0.704, 0.3189, 0.6268], ["La", 0.3297, 0.3218, 0.9341], ["O", 0.508, 0.7981, 0.6756], ["O", 0.5427, 0.9375, 0.9003], ["O", 0.4874, 0.5078, 0.9636], ["La", 0.4412, 0.0301, 0.9325], ["O", 0.1636, 0.8548, 0.6288], ["O", 0.7434, 0.3854, 0.8487], ["La", 0.3356, 0.8518, 0.6595], ["O", 0.8977, 0.2313, 0.8952], ["La", 0.065, 0.8053, 0.7068], ["O", 0.8584, 0.6195, 0.6243], ["La", 0.1135, 0.5023, 0.712], ["O", 0.5377, 0.8035, 0.7732], ["O", 0.2998, 0.8987, 0.7121], ["O", 0.7028, 0.8164, 0.8186], ["La", 0.8963, 0.0813, 0.9306], ["Ga", 0.3082, 0.5174, 0.6416], ["La", 0.1284, 0.2099, 0.6604], ["O", 0.8222, 0.6906, 0.6835], ["O", 0.8335, 0.6634, 0.9607], ["La", 0.5313, 0.2521, 0.6617], ["O", 0.9995, 0.0548, 0.6252], ["La", 0.5657, 0.6927, 0.931], ["O", 0.0016, 0.2872, 0.7371], ["La", 0.6769, 0.3903, 0.7991], ["O", 0.9627, 0.8638, 0.8603], ["O", 0.1529, 0.346, 0.9595], ["La", 0.0412, 0.7184, 0.7784], ["La", 0.9145, 0.4576, 0.6523], ["O", 0.2433, 0.901, 0.9039], ["O", 0.3227, 0.2874, 0.8623], ["O", 0.0924, 0.2525, 0.829], ["La", 0.4992, 0.8383, 0.7247], ["O", 0.8188, 0.8587, 0.9141], ["O", 0.7971, 0.1268, 0.8292], ["La", 0.7616, 0.2103, 0.7228], ["O", 0.3327, 0.1426, 0.96], ["O", 0.2608, 0.4214, 0.7808], ["Ga", 0.57, 0.6609, 0.8364], ["O", 0.2798, 0.4654, 0.6787], ["O", 0.5244, 0.4131, 0.6926], ["La", 0.5608, 0.4087, 0.872], ["O", 0.4699, 0.5169, 0.629], ["O", 0.3183, 0.5093, 0.9094], ["O", 0.8761, 0.6341, 0.8968], ["O", 0.0997, 0.6482, 0.6763], ["O", 0.7753, 0.3886, 0.6901], ["O", 0.1531, 0.3732, 0.6243], ["La", 0.7593, 0.4591, 0.9354], ["O", 0.1119, 0.1436, 0.9041], ["O", 0.985, 0.5947, 0.7355], ["O", 0.7612, 0.0068, 0.71]]}, "definitions": "The barrier for holes is the channel's valence edge less the insulator's, and that for electrons is the insulator's conduction edge less the channel's. By our own rule, the glass's valence edge passes over one filled level for every 20 anions, which in oxides usually puts it 0.2 to 0.7 eV under the highest, and with nitrogen can put it further. Its conduction edge passes over up to as many empty levels that are spread over fewer than ten atoms.", "run_times": ["r²SCAN and HSE06 on the channel's crystal (4 atoms): 11 s on 16 vCPUs (Intel Xeon).", "melt, quench and vibrations of the glass with PET-MAD, 6 runs (95 atoms): 1,772 to 2,278 s each on 4 vCPUs (AMD EPYC, Intel Xeon).", "r²SCAN relaxation of the glass in the DFT code, 6 runs (95 atoms): 140 to 1,035 s each on 16 vCPUs (AMD EPYC).", "levels of the glass in the DFT code, once with HSE06 and twice with dielectric-dependent PBE0, 6 runs (95 atoms): 300 to 562 s each on 16 vCPUs (AMD EPYC, Intel Xeon).", "melt and quench of the insulator on the channel with PET-MAD, 10 runs (277 atoms): 1,305 to 1,828 s each on 16 vCPUs (AMD EPYC).", "r²SCAN relaxation of the stack in the DFT code, 10 runs (367 atoms): 391 to 1,354 s each on 16 vCPUs (AMD EPYC, Intel Xeon)."]}